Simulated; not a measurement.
{"formula": "MoBr3", "space_group": "P6_3/mcm", "property": "refractive index and optical absorption", "method": {"name": "r²SCAN+U+rVV10 by independent particles, moved to HSE06's gap, without excitons, local fields, phonons or spin–orbit coupling", "program": "dft", "known_error": "We have no test on magnets, and in our tests on 54 other crystals with direct gaps over 1.2 eV, it missed the refractive index measured below the gap by 3% on average."}, "notes": ["In a magnet one shift for all transitions is crude, and those within an ion's own shell, which colour many such crystals, are missing. Local fields would lower the index and the absorption most for light polarised perpendicular to its chains.", "The onsets share the error of HSE06's gap. In our one test on a magnet of a 4d or 5d metal HSE06's gap was about 2 eV wider than the measured one, and in 44 magnetic insulators of 3d metals it missed by 0.7 eV on average.", "Coordinates of k are in the reciprocal axes of the conventional cell.", "The remaining notes are on the crystal's structure and ground state.", "A real form can lie above another if it is made at high pressure or temperature. DFT can also misrank two forms, as r²SCAN puts rutile above anatase, and hcp Co above bcc.", "r²SCAN+U+rVV10 can choose the wrong magnetic order, or give one to a crystal that really has none."], "caution": "The crystal's structure or ground state is in some doubt; see the notes after the results.", "values": {"refractive_index_at_long_wavelengths": 2.18, "electronic_permittivity": 4.74, "refractive_index_at_589_nm": 2.3, "refractive_index_at_589_nm_by_polarisation": {"across c": 2.23, "along c": 2.45}, "birefringence_at_long_wavelengths": 0.174, "birefringence_at_589_nm": 0.221, "abbe_number": 11, "onset_of_direct_absorption_at_1_per_μm_eV": 3.22, "onset_above_band_gap_eV": 0.1, "onset_of_direct_absorption_at_10_per_μm_eV": 3.41, "direct_absorption_at_589_nm_per_μm": 0, "efficiency_of_an_ideal_solar_cell_0.5_μm_thick_by_direct_absorption_percent": 2.6}, "structure": {"cell": {"a": 6.557, "c": 6.422}, "sites": [["Mo", "2b", 0, 0, 0], ["Br", "6g", 0.3158, 0, 0.25]], "relaxed_in": "r²SCAN+U+rVV10 (U = 2.7 eV on Mo)", "starting_structure": "a calculated one from the Materials Project"}, "ground_state": {"method": "r²SCAN+U+rVV10", "program": "dft", "energy_above_hull_meV_per_atom": 31, "magnetic_order": "antiferromagnetic"}, "notes_on_the_results": {"notes": ["Every transition is moved down by 0.14 eV, which makes the least direct gap 3.18 eV, as in HSE06. The band gap in HSE06 is 3.12 eV, and without phonons nothing is absorbed between the two.", "The transition across r²SCAN+U+rVV10's least direct gap, at a point near k = (0.1, 0.05, 0.05), is weak: its Kane energy 2|p|²/m is 0.10 eV, as a mean over polarisations (0.05 across c and 0.18 along c). Several states lie at each end, and the Kane energy is summed over those at one end. The first transition at that point whose mean Kane energy is 1 eV or more lies 0.63 eV higher.", "The polarisations' onsets lie close together: their spread, from where one reaches 1 per μm to where all do, is 0.06 eV.", "Up to 10 eV, the mean ε₂, smoothed by 0.1 eV, has a peak of 7.9 at 5.3 eV.", "Sunlight (AM1.5G) offers 1.3 mA/cm² above the band gap of 3.12 eV, of which a film 500 nm thick on a mirror, with no reflection at its front, absorbs 1.0 by direct transitions. With only the radiative loss of a perfect absorber with that gap, a film's efficiency would be 2.6%.", "The remaining notes are on the crystal's structure and ground state.", "The crystal's relaxation moved far from the starting structure.", "The crystal lies 31 meV per atom above another structure of this formula, one built by analogy with a form of CrBr₃, in space group R-3.", "A U works against bonds between atoms of Mo or W, and favours moments in their place. In this crystal, atoms of Mo or W have moments, and their polyhedra share edges or faces. Not all such neighbours really bond. But if these do, their moments, their couplings and the gap may be false, and a form with shorter bonds may be more stable.", "The gap in r²SCAN+U+rVV10 may be too narrow, but a U on Mo or W can also open a gap in a crystal that is really a metal."]}, "run_times": {"this_property": ["HSE06 single point with band energies (8 atoms, 3×3×3 k-mesh, bands at 6 k-points, spin-polarised): 15 s on 16 vCPUs (AMD EPYC).", "PBEsol+U single point (8 atoms, 3×3×3 k-mesh, spin-polarised): 6 s on 4 vCPUs (AMD EPYC).", "HSE06 single point (8 atoms, 3×3×3 k-mesh, spin-polarised): 16 s on 16 vCPUs (AMD EPYC).", "r²SCAN+U+rVV10 single point with independent-particle optics (8 atoms, 6×6×6 k-mesh, 88 bands, k·p interpolation between the k-points, spin-polarised): 70 s on 4 vCPUs (AMD EPYC).", "r²SCAN+U+rVV10 single point with independent-particle optics (8 atoms, 6×6×6 k-mesh, 1 k-point for the optics, 29 empty bands, spin-polarised): 57 s on 4 vCPUs (AMD EPYC).", "Together these used 17 vCPU-minutes."]}}